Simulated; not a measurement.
{"formula": "CoRh2O4", "space_group": "Fd-3m", "property": "lattice thermal conductivity", "of": {"temperature_K": 600}, "method": {"name": "the phonons' Boltzmann equation with three-phonon, four-phonon and isotope scattering but none by spins, and wave-like tunnelling between branches, on forces from r²SCAN+U", "program": "The DFT code, phono3py 4.13 and FourPhonon 1.3, with our own scripts for the force constants", "known_error": "In our test of r²SCAN near 300 K on 44 crystals that are bonded in three dimensions, it lay typically 13% above single crystals' measured values and 50% above polycrystals', and one in ten was off by a factor of 2. None of those was a metal or a magnet, or held hydrogen."}, "notes": ["The crystal is taken as perfectly ordered, and any mixing of its elements on one kind of site, as in a solid solution, would usually lower the conductivity, and greatly if their masses differ widely.", "The conductivity is a mean over directions, for the perfect lattice as it is at 0 K, whether or not that survives to this temperature.", "The force constants were fitted to the forces in 44 randomly displaced supercells, with Born charges found by perturbation theory with PBEsol+U, on the crystal as relaxed in that, with a U of 3.32 eV on Co.", "The forces are those of the antiferromagnetic state that was calculated, at 0 K. Heat that the spins carry is left out, and so is their scattering of phonons. That scattering would lower the lattice's part, above all where the spins are disordered. In our test at 300 K, MnF₂, MnO and MnTe, and NiO and Fe₂O₃ with a U, came out at 0.7 to 1.4 times their measured conductivities, but Cr₂O₃ at 3.4 times.", "The strongest bonds set the cubic forces' share, which says little of a loosely held atom.", "The carriers' medians are weighted by the heat that each mode carries, and that of the free path needn't be the product of the other two. These medians follow whichever modes still carry the heat, so more scattering can raise them.", "Branches are counted from the lowest at each wavevector.", "The phonons' mesh has 729 wavevectors, and a listed mode's share of the heat is that of all its equivalent wavevectors together. The modes nearest Γ also stand for the longer waves that the mesh misses, so their shares, and those of the lowest frequencies, depend on the mesh.", "Tunnelling between branches is in the conductivity, and is left out of the shares of the heat and of the medians.", "The grains' walls are taken to scatter every phonon.", "The heat capacity and the diffusivity too are the vibrations' alone.", "Wavevectors q are in the reciprocal axes of the conventional cell.", "The remaining notes are on the crystal's structure and ground state.", "In our tests on oxides, the gap in r²SCAN with a U missed measured ones by 0.5 eV on average, and was about as often too wide as too narrow.", "r²SCAN+U can choose the wrong magnetic order, or give one to a crystal that really has none."], "structure": {"origin_choice": 2, "cell": {"a": 8.528}, "sites": [["Co", "8a", 0.125, 0.125, 0.125], ["Rh", "16d", 0.5, 0.5, 0.5], ["O", "32e", 0.26, 0.26, 0.26]], "relaxed_in": "r²SCAN+U (U = 2.3 eV on Co)", "starting_structure": "a calculated one from the Materials Project"}, "values": {"conductivity_W_per_m_K": 27, "isotopically_pure_conductivity_W_per_m_K": 27, "conductivity_in_100_nm_grains_W_per_m_K": 15, "frequency_below_which_heat_is_carried_in_100_nm_grains_cm-1": {"50%": 116, "90%": 240}, "percent_of_heat_by_the_lowest_three_branches_in_100_nm_grains": 65, "lattice_thermal_diffusivity_mm2_per_s": 7.7, "isochoric_heat_capacity_MJ_per_m3_K": 3.45, "heat_carriers": {"median_free_path_nm": 75, "median_speed_km_per_s": 3.2, "median_lifetime_ps": 18, "percent_of_heat_capacity_that_carries_half_the_heat": 1.7}, "frequency_below_which_heat_is_carried_cm-1": {"50%": 89, "90%": 201}, "percent_of_heat_by_frequency_cm-1": {"0 to 25": 8, "25 to 50": 19, "50 to 75": 13, "75 to 100": 16, "100 to 125": 15, "125 to 150": 10, "150 to 175": 5, "175 to 200": 3, "200 to 225": 4, "225 to 250": 2, "over 250": 4}, "percent_of_heat_by_branch": {"1": 27, "2": 30, "3": 21, "4": 3, "5": 4, "6": 1, "7 to 42": 13}, "modes_that_carry_the_most_heat": [{"branch": 3, "at": "q = (1/9, 1/9, 1/9)", "equivalent_wavevectors": 8, "frequency_cm-1": 48, "speed_km_per_s": 6.4, "lifetime_ps": 52, "percent_of_heat": 4.3}, {"branch": 1, "at": "q = (1/9, 1/9, 1/9)", "equivalent_wavevectors": 8, "frequency_cm-1": 22, "speed_km_per_s": 3.0, "lifetime_ps": 220, "percent_of_heat": 3.9}, {"branch": 2, "at": "q = (1/9, 1/9, 1/9)", "equivalent_wavevectors": 8, "frequency_cm-1": 22, "speed_km_per_s": 3.0, "lifetime_ps": 220, "percent_of_heat": 3.9}, {"branch": 1, "at": "q = (1/3, 1/9, 1/9)", "equivalent_wavevectors": 24, "frequency_cm-1": 44, "speed_km_per_s": 3.3, "lifetime_ps": 61, "percent_of_heat": 2.9}, {"branch": 2, "at": "q = (1/3, 1/9, 1/9)", "equivalent_wavevectors": 24, "frequency_cm-1": 45, "speed_km_per_s": 3.2, "lifetime_ps": 65, "percent_of_heat": 2.9}, {"branch": 3, "at": "q = (1/3, 1/9, 1/9)", "equivalent_wavevectors": 24, "frequency_cm-1": 90, "speed_km_per_s": 6.0, "lifetime_ps": 17, "percent_of_heat": 2.7}, {"branch": 3, "at": "q = (2/9, 0, 0)", "equivalent_wavevectors": 6, "frequency_cm-1": 54, "speed_km_per_s": 6.2, "lifetime_ps": 42, "percent_of_heat": 2.3}, {"branch": 1, "at": "q = (2/9, 0, 0)", "equivalent_wavevectors": 6, "frequency_cm-1": 27, "speed_km_per_s": 3.2, "lifetime_ps": 150, "percent_of_heat": 2.3}], "heat_capacity_weighted_anharmonic_linewidth_percent_of_frequency": 0.78, "cubic_forces_at_classical_thermal_displacements_percent_of_harmonic": 21, "four_phonon_percent_of_heat_carrying_phonons_scattering": 11, "tunnelling_percent_of_conductivity": 2}, "ground_state": {"method": "r²SCAN+U", "program": "dft", "energy_above_hull_meV_per_atom": 0, "magnetic_order": "antiferromagnetic"}, "notes_on_the_results": {"notes": ["The conductivity would be 14% higher without four-phonon scattering, and unchanged in the relaxation-time approximation.", "Our own correction for the longest sound waves, which phono3py's mesh samples poorly, gives 10% of the conductivity.", "Tunnelling isn't calculated again for the mean values without four-phonon scattering, with one isotope of each element and in grains, but is held at 0.56 W/(m K).", "By the fitted force constants, the lowest optical mode at Γ is 181 cm⁻¹, with 87% of its kinetic energy on Rh and 13% on O; and the lowest mode of the waves that double the cell, at L, is 92 cm⁻¹, moving the atoms mostly across the wavevector, with 67% of its kinetic energy on Rh, 20% on O and 12% on Co.", "A separate calculation of its harmonic spectrum, by frozen waves, found no imaginary mode at its own wavevectors."]}, "run_times": {"this_property": ["Drawing of randomly displaced supercells: 2 s on 4 vCPUs (Intel Xeon).", "r²SCAN+U single point, 48 runs (spin-polarised): from 22 s (42 atoms, 12 k-points) to 91 s (70 atoms, 16 k-points) on 16 vCPUs (AMD EPYC), summing to 39 min.", "PBEsol+U single point, 6 runs (14 atoms, spin-polarised): from 8 s (4×4×4 k-mesh, light settings) to 24 s (8×8×8 k-mesh) on 4 vCPUs (AMD EPYC), summing to 79 s.", "PBEsol+U search for the lowest filling of the orbitals, 2 runs (14 atoms, 16 k-points, spin-polarised, light settings): 6 to 15 s each on 4 vCPUs (AMD EPYC).", "PBEsol+U relaxation (14 atoms, 5×5×5 k-mesh, spin-polarised, 6 steps): 19 s on 4 vCPUs (AMD EPYC).", "PBEsol+U single point with band energies, 3 runs (14 atoms, 7×7×7 k-mesh, spin-polarised): from 22 s (bands at 11 k-points) to 35 s (bands at 49 k-points) on 4 vCPUs (AMD EPYC), summing to 83 s.", "PBEsol+U DFPT permittivity and Born charges with their ground state (14 atoms, 7×7×7 k-mesh, 8×8×8 k-mesh for the field's response in a reduced basis, spin-polarised): 2.7 min on 16 vCPUs (AMD EPYC).", "phono3py and FourPhonon, phonon Boltzmann transport with three-phonon scattering and randomly sampled four-phonon processes, after a fit of force constants to given forces (14 atoms, 729 three-phonon q-points): 91 s on 16 vCPUs (Intel Xeon).", "Together these used 12 vCPU-hours."]}}